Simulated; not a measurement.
{"formula": "ZrSiO4", "space_group": "I4_1/amd", "property": "a dopant's or impurity's charge states, levels and formation energy", "of": {"defect": "W on Si's site"}, "series": ["Guests on Si's site in ZrSiO4 (I4_1/amd)", "W on Si's site in different crystals"], "results": {"r²SCAN": {"method": {"name": "r²SCAN supercell at one k-point, searched from several starting structures in PBEsol, corrected for its size, and set against HSE06's band edges, with the energies of the states that are stable or nearly so from a larger supercell of 252 atoms", "program": "VASP 6.6.1 for the supercells and the alignment of the band edges, and our DFT code for the host's permittivities, gap in HSE06 and competing phases, with our own scripts for the search, the relaxations and the size correction", "known_error": "As it's run here, against 33 measured levels of 4d and 5d metals on a site (21 in Si or Ge), this method was 0.18 eV off on average, or 14% of the gap (35% at worst), and mostly too high, where guessing mid-gap is 26% off. Any that it didn't find in the gap (5) count as at its edge. That passed our mark. The tests of the method as it's run here weren't blind: the calculation, and our rules for which values count, were refined after results on those cases had been seen, though nothing was fitted to them. Formation energies were checked only for 8 interstitial 3d metals in Si, and were 0.43 eV (16%) from measured ones on average, and mostly too low.", "formation_energies": "They are VASP's, all lowered by 0.47 eV, which is our DFT code's difference from it on single points at a charge of +2, each with its own elements. That is because VASP's PAW files here are lighter. At a charge of −3 the shifted energy still lies about 0.31 eV below our DFT code's. The codes' difference can change with the guest's valence and bonds, so at another charge most of that shift may not apply."}, "values": {"host_band_gap_in_HSE06_eV": 6.45, "stable_charges": [2, 1, 0, -1, -3, -4], "further_charges_may_be_stable": true, "transition_levels": [{"charges": "+2/+1", "above_valence_band_eV": 3.43, "below_conduction_band_eV": 3.02}, {"charges": "+1/0", "above_valence_band_eV": 4.36, "below_conduction_band_eV": 2.08}, {"charges": "0/-1", "above_valence_band_eV": 5.47, "below_conduction_band_eV": 0.97}, {"charges": "-1/-3", "above_valence_band_eV": 5.76, "below_conduction_band_eV": 0.69}, {"charges": "-3/-4", "above_valence_band_eV": 5.91, "below_conduction_band_eV": 0.54}], "formation_energy_with_fermi_level_at_valence_band_top_eV": {"+2": -4.74, "+1": -1.31, "0": 3.06, "-1": 8.53, "-2": 14.59, "-3": 20.05, "-4": 25.95}, "formation_energy_with_fermi_level_in_mid_gap_eV": 1.71, "growth_for_these_energies": {"favours_the_defect": "most", "chemical_potentials_from_elements_at_0_K_eV": {"W": -0.04, "Si": -3.04}, "in_equilibrium_with": ["solid WO₂ from the Materials Project", "solid ZrO₂ from the Materials Project"]}, "unpaired_electrons": {"+2": 0, "+1": 1, "0": 2, "-1": 3, "-3": 1, "-4": 0}, "capture_of_a_carrier": {"charge_before": 1, "captures": "hole", "zero_phonon_line_eV": 3.43, "relaxation_energy_eV": 1.28, "mean_phonon_energy_meV": 73, "huang_rhys_factor": 17.4, "classical_barrier_to_nonradiative_capture_eV": 0.91, "emission_peak_if_radiative_eV": 2.16, "emission_width_at_300_K_eV": 0.76}}, "bader_charges": {"method": "Bader's partition of r²SCAN's density in our DFT code, on VASP's structures and spins, in units of e. They are usually much smaller than formal charges.", "by_the_cell's_charge": {"+2": {"guest": 3.0, "atom_that_it_replaces": 3.32, "nearest_neighbours": [{"element": "O", "count": 4, "mean_charge": -1.11, "in_the_perfect_crystal": -1.52}]}, "+1": {"guest": 2.64, "atom_that_it_replaces": 3.32, "nearest_neighbours": [{"element": "O", "count": 4, "mean_charge": -1.17, "in_the_perfect_crystal": -1.52}]}, "0": {"guest": 2.31, "atom_that_it_replaces": 3.32, "nearest_neighbours": [{"element": "O", "count": 4, "mean_charge": -1.22, "in_the_perfect_crystal": -1.52}]}, "−1": {"guest": 1.92, "atom_that_it_replaces": 3.32, "nearest_neighbours": [{"element": "O", "count": 4, "mean_charge": -1.25, "in_the_perfect_crystal": -1.52}]}, "−3": {"guest": 1.44, "atom_that_it_replaces": 3.32, "nearest_neighbours": [{"element": "O", "count": 4, "mean_charge": -1.31, "in_the_perfect_crystal": -1.52}]}, "−4": {"guest": 1.36, "atom_that_it_replaces": 3.32, "nearest_neighbours": [{"element": "O", "count": 4, "mean_charge": -1.25, "in_the_perfect_crystal": -1.52}]}}}, "second_code": {"method": "Our DFT code repeated the stable states in r²SCAN as single points on VASP's structures and spins, with its own PAW files and its own energies of the elements. It then searched each for a lower electronic state, with the spin free and the atoms held. The structures, the band edges, any change in a larger supercell and any hydrogen-like estimate are taken from the first calculation, so those aren't checked.", "levels_above_valence_band": {"(+2/+1)": {"VASP_eV": 3.43, "dft_eV": 3.54, "difference_as_percent_of_the_gap": 1.6}, "(+1/0)": {"VASP_eV": 4.36, "dft_eV": 4.45, "difference_as_percent_of_the_gap": 1.3}, "(0/−1)": {"VASP_eV": 5.47, "dft_eV": 5.52, "difference_as_percent_of_the_gap": 0.7}, "(−1/−3)": {"VASP_eV": 5.76, "dft_eV": 5.79, "difference_as_percent_of_the_gap": 0.6}, "(−3/−4)": {"VASP_eV": 5.91, "dft_eV": 5.87, "difference_as_percent_of_the_gap": -0.5}}, "formation_energy_from_the_elements_in_mid_gap": {"dft_eV": 4.71, "difference_as_percent": -9.0}, "search_by_charge": {"+2": "It found no state more than 0.05 eV lower.", "+1": "It found no state more than 0.05 eV lower.", "0": "It found no state more than 0.05 eV lower.", "−1": "It found no state more than 0.05 eV lower.", "−3": "It found no state more than 0.05 eV lower.", "−4": "It found no state more than 0.05 eV lower."}}, "g0w0": {"method": "Our DFT code ran G₀W₀ from r²SCAN, without spin–orbit coupling, on the host's own cell, with a k-mesh of 3×3×3, and on the defect's closed shells, with the supercell's 96 sites and one k-point. A closed shell's quasiparticle gives the level with the atoms held, and our own code corrects that for the cell's size, taking its charge as a point. VASP's energy of the relaxation that follows is added where an electron leaves, and subtracted where one arrives. A level that takes several electrons at once is the mean of its steps. These levels weren't converged in the cell's size or checked against measurements, and a d or f level can depend strongly on the functional from which G₀W₀ starts.", "host's_gap_eV": 7.19, "levels": {"(+2/+1)": {"r²SCAN's_level_as_percent_of_HSE06's_gap": 53, "G₀W₀'s_level_above_its_valence_band_eV": 3.74, "as_percent_of_its_gap": 52, "steps": [{"from_charge": 2, "to_charge": 1, "G₀W₀'s_level_with_the_atoms_held_eV": 4.84, "r²SCAN's_relaxation_energy_eV": 1.16, "change_in_a_larger_supercell_eV": 0.05}]}, "(−3/−4)": {"r²SCAN's_level_as_percent_of_HSE06's_gap": 92, "G₀W₀'s_level_above_its_valence_band_eV": 6.34, "as_percent_of_its_gap": 88, "steps": [{"from_charge": -4, "to_charge": -3, "G₀W₀'s_level_with_the_atoms_held_eV": 5.45, "r²SCAN's_relaxation_energy_eV": 0.76, "change_in_a_larger_supercell_eV": 0.13}]}}}}, "HSE06": {"method": {"name": "HSE06 supercell at one k-point, with the atoms relaxed from where r²SCAN left them after a search in PBEsol, and corrected for its size, with r²SCAN's changes of energy in a larger supercell of 252 atoms", "program": "Our DFT code, after the semilocal runs in VASP 6.6.1, with our own scripts for the search, the relaxations and the size correction", "known_error": "As it's run here, against 33 measured levels of 4d and 5d metals on a site (21 in Si or Ge), this method was 0.12 eV off on average, or 10% of the gap (32% at worst), and mostly too high, where guessing mid-gap is 26% off. Any that it didn't find in the gap (6) count as at its edge. That passed our mark. The tests of the method as it's run here weren't blind: the calculation, and our rules for which values count, were refined after results on those cases had been seen, though nothing was fitted to them."}, "values": {"host_band_gap_eV": 6.46, "stable_charges": [2, 1, 0, -1, -4], "further_charges_may_be_stable": true, "transition_levels": [{"charges": "+2/+1", "above_valence_band_eV": 3.47, "below_conduction_band_eV": 2.99}, {"charges": "+1/0", "above_valence_band_eV": 4.36, "below_conduction_band_eV": 2.1}, {"charges": "0/-1", "above_valence_band_eV": 5.43, "below_conduction_band_eV": 1.02}, {"charges": "-1/-4", "above_valence_band_eV": 5.89, "below_conduction_band_eV": 0.56}], "capture_of_a_carrier": {"charge_before": 1, "captures": "hole", "zero_phonon_line_eV": 3.47, "relaxation_energy_eV": 1.33, "mean_phonon_energy_meV": 77, "huang_rhys_factor": 17.3, "classical_barrier_to_nonradiative_capture_eV": 0.85, "emission_peak_if_radiative_eV": 2.13, "emission_width_at_300_K_eV": 0.79}}}, "DD-RSH-CAM": {"method": {"name": "DD-RSH-CAM supercell at one k-point, with the atoms relaxed from where r²SCAN left them after a search in PBEsol, and corrected for its size, with r²SCAN's changes of energy in a larger supercell of 252 atoms", "program": "Our DFT code, after the semilocal runs in VASP 6.6.1, with our own scripts for the search, the relaxations and the size correction", "known_error": "As it's run here, against 31 measured levels of 4d and 5d metals on a site (21 in Si or Ge), this method was 0.17 eV off on average, or 13% of the gap (32% at worst), and mostly too high, where guessing mid-gap is 25% off. Any that it didn't find in the gap (6) count as at its edge. That passed our mark. It gave no value for 2 more. The tests of the method as it's run here weren't blind: the calculation, and our rules for which values count, were refined after results on those cases had been seen, though nothing was fitted to them."}, "values": {"host_band_gap_eV": 8.0, "stable_charges": [2, 1, 0, -1, -4], "further_charges_may_be_stable": true, "transition_levels": [{"charges": "+2/+1", "above_valence_band_eV": 4.29, "below_conduction_band_eV": 3.71}, {"charges": "+1/0", "above_valence_band_eV": 5.13, "below_conduction_band_eV": 2.87}, {"charges": "0/-1", "above_valence_band_eV": 6.3, "below_conduction_band_eV": 1.69}, {"charges": "-1/-4", "above_valence_band_eV": 7.14, "below_conduction_band_eV": 0.86}], "capture_of_a_carrier": {"charge_before": 1, "captures": "hole", "zero_phonon_line_eV": 4.29, "relaxation_energy_eV": 1.41, "mean_phonon_energy_meV": 83, "huang_rhys_factor": 17.0, "classical_barrier_to_nonradiative_capture_eV": 1.47, "emission_peak_if_radiative_eV": 2.88, "emission_width_at_300_K_eV": 0.84}}}}, "formation_energy_from_the_elements_in_mid_gap": {"about": "The guest comes from its element at 0 K, and any atom that it replaces returns to its own, so no compound limits their chemical potentials. The Fermi level is in the middle of HSE06's gap, and each method has its own lowest charge there. The elements have r²SCAN's structures and magnetic orders in each method, but for weak moments and moves worth under 0.05 eV, and any change that r²SCAN found in a larger supercell is added in each. Unless it's noted otherwise, the r²SCAN and rev-vdW-DF2 values are VASP's, shifted by our DFT code's difference from it on single points in r²SCAN. The HSE06 value comes from the same code and supercells as its levels, with no dispersion forces. The rev-vdW-DF2 value comes from single points in VASP on r²SCAN's structures and spins, at each charge within 0.5 eV of the lowest in r²SCAN. HSE06's and rev-vdW-DF2's formation energies haven't been checked against measurements. HSE06's value rests on elemental W, and a hybrid is poorly suited to a metal with partly filled d bands. The shift of VASP's values is 0.47 eV downwards.", "r²SCAN": {"program": "VASP, shifted towards our DFT code", "charge": 2, "energy_eV": 4.71}, "HSE06": {"program": "our DFT code", "charge": 2, "energy_eV": 4.88, "by_charge_with_fermi_level_at_valence_band_top_eV": {"+2": -1.57, "+1": 1.89, "0": 6.25, "−1": 11.69, "−4": 29.37}}, "rev-vdW-DF2": {"program": "VASP, shifted towards our DFT code", "charge": 2, "energy_eV": 4.71}, "agreement": {"on_the_sign": "they agree", "spread_eV": 0.17, "spread_as_percent_of_the_mean_size": 4}}, "explaining_quantities": {"about": "These are for the first supercell, and the charges that came out stable, except those whose energy is only an estimate. Each functional relaxes from the last one's structure, and stops once it's predicted to gain under 8 meV more (16 in r²SCAN, after its first step), so distances may be a few hundredths of an Å off its own minimum, or still the last one's. One k-point can split bonds that should be equal, by as much as 6% for a soft centre in a narrow gap, and so a splitting of that size doesn't show a real distortion. A guest's move off its site may be false too. Orbitals are Kohn–Sham ones at the supercell's one k-point, which misses the band edges, and count from that functional's own valence-band top with no correction for the cell's charge, so they aren't transition levels. The nearest atoms needn't all be bonded.", "host_band_edges_on_r²SCAN's_structure_with_the_mean_potentials_aligned": {"r²SCAN": {"valence_band_top_eV": 0.0, "conduction_band_bottom_eV": 5.23}, "HSE06": {"valence_band_top_eV": -0.82, "conduction_band_bottom_eV": 5.63}}, "host_static_permittivity_in_r²SCAN_principal_values": [11.9, 12.6, 12.6], "r²SCAN": {"moments_and_shares": "within VASP's atomic spheres", "nearest_atoms_of_the_replaced_atom_Å": {"O": [1.62, 1.62, 1.62, 1.62]}, "by_charge": {"+2": {"nearest_atoms_Å": {"O": [1.76, 1.76, 1.76, 1.76]}, "guest_off_its_site_Å": 0.0, "largest_move_of_a_host_atom_Å": 0.14, "the_cell's_moment_μB": 0, "highest_filled_orbital": {"eV": -0.06, "percent_on_the_guest": 0}, "lowest_empty_orbital": {"eV": 3.32, "percent_on_the_guest": 65}}, "+1": {"nearest_atoms_Å": {"O": [1.81, 1.81, 1.81, 1.81]}, "guest_off_its_site_Å": 0.0, "largest_move_of_a_host_atom_Å": 0.27, "the_cell's_moment_μB": 1, "moment_on_the_guest_μB": 0.73, "highest_filled_orbital": {"eV": 2.55, "percent_on_the_guest": 69}, "lowest_empty_orbital": {"eV": 3.96, "percent_on_the_guest": 65}}, "0": {"nearest_atoms_Å": {"O": [1.85, 1.85, 1.88, 1.88]}, "guest_off_its_site_Å": 0.03, "largest_move_of_a_host_atom_Å": 0.27, "the_cell's_moment_μB": 2, "moment_on_the_guest_μB": 1.47, "highest_filled_orbital": {"eV": 3.31, "percent_on_the_guest": 71}, "lowest_empty_orbital": {"eV": 4.75, "percent_on_the_guest": 67}}, "-1": {"nearest_atoms_Å": {"O": [1.91, 1.91, 1.91, 1.91]}, "guest_off_its_site_Å": 0.0, "largest_move_of_a_host_atom_Å": 0.36, "the_cell's_moment_μB": 3, "moment_on_the_guest_μB": 2.17, "highest_filled_orbital": {"eV": 4.37, "percent_on_the_guest": 73}, "lowest_empty_orbital": {"eV": 5.22, "percent_on_the_guest": 8}}, "-3": {"nearest_atoms_Å": {"O": [1.91, 1.92, 1.94, 2.1]}, "guest_off_its_site_Å": 0.31, "largest_move_of_a_host_atom_Å": 1.52, "the_cell's_moment_μB": 1, "moment_on_the_guest_μB": 0.86, "highest_filled_orbital": {"eV": 3.65, "percent_on_the_guest": 39}, "lowest_empty_orbital": {"eV": 4.91, "percent_on_the_guest": 44}}, "-4": {"nearest_atoms_Å": {"O": [1.88, 1.95, 1.96, 2.1]}, "guest_off_its_site_Å": 0.46, "largest_move_of_a_host_atom_Å": 1.45, "the_cell's_moment_μB": 0, "highest_filled_orbital": {"eV": 3.78, "percent_on_the_guest": 58}, "lowest_empty_orbital": {"eV": 5.03, "percent_on_the_guest": 32}}}}, "HSE06": {"moments_and_shares": "Hirshfeld's and Voronoi's, in our DFT code", "nearest_atoms_of_the_replaced_atom_Å": {"O": [1.62, 1.62, 1.62, 1.62]}, "by_charge": {"+2": {"nearest_atoms_Å": {"O": [1.74, 1.74, 1.74, 1.74]}, "guest_off_its_site_Å": 0.0, "largest_move_of_a_host_atom_Å": 0.15, "the_cell's_moment_μB": 0, "highest_filled_orbital": {"eV": -0.05, "percent_on_the_guest": 0}, "lowest_empty_orbital": {"eV": 4.73, "percent_on_the_guest": 49}}, "+1": {"nearest_atoms_Å": {"O": [1.8, 1.8, 1.8, 1.8]}, "guest_off_its_site_Å": 0.0, "largest_move_of_a_host_atom_Å": 0.25, "the_cell's_moment_μB": 1, "moment_on_the_guest_μB": 0.7, "highest_filled_orbital": {"eV": 2.86, "percent_on_the_guest": 55}, "lowest_empty_orbital": {"eV": 5.33, "percent_on_the_guest": 47}}, "0": {"nearest_atoms_Å": {"O": [1.84, 1.84, 1.87, 1.87]}, "guest_off_its_site_Å": 0.04, "largest_move_of_a_host_atom_Å": 0.27, "the_cell's_moment_μB": 2, "moment_on_the_guest_μB": 1.4, "highest_filled_orbital": {"eV": 3.59, "percent_on_the_guest": 56}, "lowest_empty_orbital": {"eV": 6.08, "percent_on_the_guest": 47}}, "-1": {"nearest_atoms_Å": {"O": [1.91, 1.91, 1.91, 1.91]}, "guest_off_its_site_Å": 0.0, "largest_move_of_a_host_atom_Å": 0.36, "the_cell's_moment_μB": 3, "moment_on_the_guest_μB": 2.15, "highest_filled_orbital": {"eV": 4.61, "percent_on_the_guest": 59}, "lowest_empty_orbital": {"eV": 6.43, "percent_on_the_guest": 6}}, "-4": {"nearest_atoms_Å": {"O": [1.86, 1.95, 1.95, 2.11]}, "guest_off_its_site_Å": 0.45, "largest_move_of_a_host_atom_Å": 1.43, "the_cell's_moment_μB": 0, "highest_filled_orbital": {"eV": 4.18, "percent_on_the_guest": 44}, "lowest_empty_orbital": {"eV": 6.24, "percent_on_the_guest": 20}}}}, "DD-RSH-CAM": {"moments_and_shares": "Hirshfeld's and Voronoi's, in our DFT code", "nearest_atoms_of_the_replaced_atom_Å": {"O": [1.62, 1.62, 1.62, 1.62]}, "by_charge": {"+2": {"nearest_atoms_Å": {"O": [1.74, 1.74, 1.74, 1.74]}, "guest_off_its_site_Å": 0.0, "largest_move_of_a_host_atom_Å": 0.15, "the_cell's_moment_μB": 0, "highest_filled_orbital": {"eV": -0.05, "percent_on_the_guest": 0}, "lowest_empty_orbital": {"eV": 6.2, "percent_on_the_guest": 49}}, "+1": {"nearest_atoms_Å": {"O": [1.79, 1.79, 1.79, 1.79]}, "guest_off_its_site_Å": 0.0, "largest_move_of_a_host_atom_Å": 0.24, "the_cell's_moment_μB": 1, "moment_on_the_guest_μB": 0.71, "highest_filled_orbital": {"eV": 2.99, "percent_on_the_guest": 55}, "lowest_empty_orbital": {"eV": 6.79, "percent_on_the_guest": 48}}, "0": {"nearest_atoms_Å": {"O": [1.84, 1.84, 1.87, 1.87]}, "guest_off_its_site_Å": 0.03, "largest_move_of_a_host_atom_Å": 0.27, "the_cell's_moment_μB": 2, "moment_on_the_guest_μB": 1.45, "highest_filled_orbital": {"eV": 3.7, "percent_on_the_guest": 57}, "lowest_empty_orbital": {"eV": 7.57, "percent_on_the_guest": 48}}, "-1": {"nearest_atoms_Å": {"O": [1.91, 1.91, 1.91, 1.91]}, "guest_off_its_site_Å": 0.0, "largest_move_of_a_host_atom_Å": 0.36, "the_cell's_moment_μB": 3, "moment_on_the_guest_μB": 2.21, "highest_filled_orbital": {"eV": 4.89, "percent_on_the_guest": 60}, "lowest_empty_orbital": {"eV": 7.95, "percent_on_the_guest": 5}}, "-4": {"nearest_atoms_Å": {"O": [1.85, 1.95, 1.96, 2.12]}, "guest_off_its_site_Å": 0.44, "largest_move_of_a_host_atom_Å": 1.37, "the_cell's_moment_μB": 0, "highest_filled_orbital": {"eV": 4.69, "percent_on_the_guest": 46}, "lowest_empty_orbital": {"eV": 7.8, "percent_on_the_guest": 17}}}}}, "structure": {"host": {"relaxed_in": "r²SCAN", "relaxed_by": "our DFT code", "origin_choice": 2, "cell": {"a": 6.623, "c": 5.988}, "sites": [["Zr", "4a", 0, 0.75, 0.125], ["Si", "4b", 0, 0.25, 0.375], ["O", "16h", 0, 0.066, 0.1958]], "starting_structure": "a measured one from the Crystallography Open Database"}, "defect_in_r²SCAN": {"supercell_vectors_Å": [[6.623, -6.623, 5.988], [6.623, 6.623, 5.988], [-6.623, -6.623, 5.988]], "the_16_nearest_atoms_from_the_guest_by_charge_Å": {"+2": [["O", 0.0, 1.33, -1.14], ["O", 1.33, -0.01, 1.15], ["O", 0.0, -1.33, -1.15], ["O", -1.33, 0.0, 1.15], ["Zr", 0.0, 0.0, 3.14], ["Zr", 0.0, 0.0, -3.14], ["O", 0.0, 2.04, 2.52], ["O", 2.04, 0.0, -2.52], ["O", -2.04, 0.0, -2.52], ["O", 0.0, -2.04, 2.53], ["O", 1.22, -3.29, 0.41], ["O", 3.3, 1.22, -0.41], ["O", -3.3, -1.21, -0.41], ["O", -1.21, -3.3, 0.41], ["O", -3.3, 1.22, -0.41], ["O", -1.21, 3.3, 0.41]], "+1": [["O", 0.19, -1.3, -1.24], ["O", -1.3, 0.19, 1.24], ["O", -0.19, 1.3, -1.24], ["O", 1.3, -0.2, 1.24], ["Zr", 0.0, 0.0, 3.11], ["Zr", 0.0, 0.0, -3.11], ["O", 0.06, 2.08, 2.57], ["O", 2.08, 0.05, -2.57], ["O", -0.05, -2.08, 2.57], ["O", -2.08, -0.05, -2.57], ["O", 3.26, 1.2, -0.4], ["O", -3.27, -1.2, -0.4], ["O", -1.2, -3.27, 0.4], ["O", 1.2, 3.27, 0.4], ["O", -3.3, 1.22, -0.43], ["O", 1.22, -3.3, 0.43]], "0": [["O", 1.32, -0.01, 1.29], ["O", -1.32, 0.0, 1.29], ["O", 0.0, -1.28, -1.37], ["O", 0.0, 1.28, -1.37], ["Zr", 0.0, 0.0, 3.08], ["Zr", 0.0, 0.0, -3.12], ["O", 0.0, -2.09, 2.56], ["O", 0.0, 2.09, 2.56], ["O", -2.1, 0.0, -2.62], ["O", 2.1, 0.0, -2.62], ["O", 1.21, 3.26, 0.38], ["O", 1.22, -3.26, 0.38], ["O", -1.21, -3.26, 0.38], ["O", -1.22, 3.26, 0.38], ["O", 3.27, 1.21, -0.45], ["O", -3.27, -1.21, -0.45]], "-1": [["O", 1.28, -0.01, 1.42], ["O", 0.02, -1.27, -1.43], ["O", -1.27, 0.02, 1.43], ["O", -0.01, 1.28, -1.43], ["Zr", 0.0, 0.0, 3.11], ["Zr", 0.0, 0.0, -3.11], ["O", 0.0, -2.12, 2.62], ["O", -2.12, 0.0, -2.62], ["O", 0.01, 2.12, 2.62], ["O", 2.12, 0.01, -2.62], ["O", -1.21, -3.25, 0.41], ["O", -3.25, -1.21, -0.41], ["O", 3.25, 1.21, -0.41], ["O", 1.21, 3.25, 0.41], ["O", 1.22, -3.25, 0.41], ["O", -3.26, 1.22, -0.42]], "-3": [["O", -1.52, 0.11, 1.14], ["O", -0.28, 1.26, -1.41], ["O", 0.12, -1.32, -1.41], ["O", 0.66, -1.47, 1.35], ["Zr", 2.48, -0.14, 1.2], ["Zr", -0.33, -0.14, 2.85], ["Zr", -0.23, -0.04, -3.16], ["O", 2.99, 1.13, -0.6], ["O", -0.27, 2.12, 2.46], ["Si", -0.16, -3.05, 1.37], ["O", 3.03, -1.34, -0.7], ["O", 1.9, 0.03, -2.81], ["O", 0.92, 3.27, 0.26], ["O", -1.39, -3.16, 0.24], ["Si", 3.07, -0.06, -1.69], ["O", -2.32, -0.11, -2.71]], "-4": [["O", 1.49, 1.13, 0.09], ["O", -1.69, 0.25, 0.94], ["O", -0.18, -1.2, -1.54], ["O", -0.53, 1.33, -1.55], ["Si", -0.14, -2.22, 0.84], ["Zr", -0.46, -0.02, 2.78], ["Zr", 2.77, 0.01, 1.17], ["O", -0.26, 2.11, 2.24], ["O", -0.39, -2.13, 2.45], ["Zr", -0.33, 0.07, -3.25], ["O", 2.98, -1.2, -0.78], ["O", -1.48, -2.99, 0.09], ["O", 1.82, 0.16, -2.84], ["O", 0.92, -3.27, 0.1], ["O", 1.71, 0.05, 3.13], ["Si", 3.09, 0.04, -1.82]]}}}, "notes": {"on all the methods": ["Charges from +2 to −4 were calculated, in a supercell of 96 atoms whose images lie 11.1 Å apart. There, at one mean-value k-point, away from Γ, VASP relaxed 97 defect structures with PBEsol, and then, with r²SCAN, the best at each charge that the defect held. A relaxation stops, often at its first step in the second functional, once it is predicted to gain under 4 meV more in the first or 8 meV in the second (16 after its first step), and that gain is counted. One that runs out of steps may have up to 50 meV left. The size correction (after Kumagai and Oba) uses a static permittivity of 11.9 to 12.6 by axis. Of the structures in PBEsol, 52 began from random distortions, at charges of +2, +1, 0, −1, −2, −3 and −4. Where PBEsol left other forms near the best there, the lowest few were relaxed in r²SCAN too. Last, six in PBEsol began from the best structure of a nearby charge. That stage, with its finds carried to nearby charges, lowered the first supercell's own state by 0.80 eV at −4. Since the first supercell's size can decide between close structures, one more of them, at a charge of −3, was relaxed in r²SCAN in a larger one too. No clearly lower state came of that.", "Only the nearest neighbours are listed, so longer bonds may be left out.", "Every value leaves out spin–orbit coupling, which in r²SCAN hardly changes the host's gap. It is strong in the 5d shell of W, so any level or spin that involves that shell is less sure.", "The host was relaxed with its symmetry kept. On a coarser k-mesh that both codes took, VASP's gap with the supercell's PAW files differs from our DFT code's in HSE06 by +0.007 eV (+0.1%), and in DD-RSH-CAM by +0.024 eV (+0.3%).", "DD-RSH-CAM's share of exact exchange comes from the electronic permittivity in r²SCAN, and wasn't made self-consistent. Fitted to the screening in the random-phase approximation on r²SCAN's bands, its inverse range is 1.47 Å⁻¹.", "The search can still miss a lower structure. In 91 settled defects of a random sample, twelve further random starting structures at each charge that they held lowered the least energy at some Fermi level by over 0.1 eV in 11, in r²SCAN's first supercell. The median of those falls was 0.4 eV (17% of the gap), and the largest 1.9 eV. Counting unstable charges too, 27 of 424 states fell by over 0.1 eV. This record's values include no such further random structures.", "To scale any error here, 0.1 eV is 1.6% of this crystal's gap in HSE06. The tests and other runs of ours that the methods' notes cite mostly used earlier builds of the programs."], "on r²SCAN": ["Aligned by the mean electrostatic potential, HSE06's valence-band top lies 0.82 eV below r²SCAN's, and its conduction-band bottom 0.40 eV above r²SCAN's, whose gap is 5.23 eV with the supercell's settings. Unless it is said below, a deep level stays put while those edges move, so its depth changes by that edge's shift.", "With r²SCAN, VASP also relaxed the states that are stable or nearly so in a larger supercell, of 252 atoms whose images lie 14.5 Å apart, and corrected them likewise. That changed their energies by −0.11 eV at +2, −0.06 eV at +1, −0.05 eV at 0, −0.05 eV at −1, +0.05 eV at −2, +0.11 eV at −3 and +0.24 eV at −4. The results include those changes, while the structures and the relaxation that follows a capture are the first cell's. Any other charge takes the change of the nearest one that was repeated. Counting from the valence-band top, the first cell alone gave (+2/+1) at 3.38 eV; (+1/0) at 4.35 eV; (0/−1) at 5.48 eV; (−1/−3) at 5.68 eV; (−3/−4) at 5.78 eV. A still larger cell might move (−3/−4) and the formation energy by up to as much again, either way.", "The level (−1/−3) takes more than one electron at once (negative U), and there the charge −2 lies 0.31 eV higher.", "At a charge of +2, it has 4 O at 1.76 Å, where Si had 4 O at 1.62 Å. At a charge of +1, with one unpaired electron and 81% of the atoms' spin on one W, it has 4 O at 1.81 Å, where Si had 4 O at 1.62 Å. At a charge of 0, with two unpaired electrons and 81% of the atoms' spin on one W, it has 4 O at 1.85 to 1.88 Å, where Si had 4 O at 1.62 Å. At a charge of −1, with three unpaired electrons and 83% of the atoms' spin on one W, it has 4 O at 1.91 Å, where Si had 4 O at 1.62 Å. At a charge of −3, with one unpaired electron and 80% of the atoms' spin on one W, it has 4 O at 1.91 to 2.10 Å, where Si had 4 O at 1.62 Å, and lies 0.3 Å off the site, and one O atom has moved 1.5 Å off its site.", "At a charge of +1 the defect can capture a hole from the valence-band top, which frees 3.43 eV. The atoms then move, by 2.2 amu^½ Å in mass-weighted distance, and give 1.28 eV to phonons, so the emission peaks at 2.16 eV. Of that relaxation, 0.35 eV is the correction for the cell's size, mostly for the ions' polarisation beyond it. The motion and its forces are only those within the cell. By the forces that set off that motion, the phonons' mean energy is 73 meV, and so the Huang–Rhys factor is 17. That makes the band 0.72 eV wide at half its height in the cold, and 0.76 eV at 300 K. The two states' parabolas cross 0.91 eV up, which is the classical barrier to capture without light. Any error in HSE06's gap passes into these energies. Stiff modes rule the phonons' mean energy, so the Huang–Rhys factor is a lower bound. This isn't the light of a transition within W's own d or f shells, which wasn't calculated. The hole is taken from its band's edge, though by this method it first traps itself in this crystal, by 0.32 eV, which would lower the zero-phonon line by as much. In our tests of an earlier version of this method in GaN, emission peaks were 0.15 to 0.9 eV too low, or 4 to 26% of its gap.", "Where W has a partly filled d or f shell, its levels are less sure, since r²SCAN misplaces such a shell. The search stops at a charge of −4, though the defect may have room for more electrons. So a level may be missing, and the formation energy too high where the Fermi level is high.", "O₂ is taken as no richer than at 1000 K and 1 bar, and all else is at 0 K. With the Fermi level less than 2.37 eV above the valence-band top its energy is below zero, so it would form until it had pushed the Fermi level back.", "The size correction reaches 1.8 eV in the first supercell, so the energy at a charge of −4 is less sure. By this method, the last electron at a charge of −3 and −4 is bound hardly more deeply, if at all, than one that traps itself in the perfect crystal, which gains 0.57 eV with its self-interaction avoided. So it may belong or pass to the host, and those charges may not be stable. Its structure at a charge of −4 isn't described here, and may differ by bonds that are broken or made. HSE06 often makes so wide a gap too narrow, by a few tenths of an eV or, in the widest, by over 2 eV, so levels may lie further from one edge or both than is given, and one just inside the true gap may be missed. The edges' error also passes into the formation energies of charged states, and of those with a shallow or localised carrier.", "The chemical potentials rest on energies at 0 K in r²SCAN, by our DFT code, of the elements, the host and any competing phases, each relaxed within its symmetry and searched for lower magnetic states in small cells. Those phases were picked from lists of known and predicted crystals by earlier calculations and learned potentials' estimates, so one may have been missed. Unmeasured cells that seem to be only the host with a little of the guest weren't counted.", "The formation energy depends only on the difference between the two chemical potentials, and other pairs may give the same."], "on HSE06": ["Our DFT code then relaxed the perfect cell and nine of the defect's structures in HSE06, on the same lattice. The perfect cell's atoms moved by up to 0.01 Å, which gained 0.01 eV, and the defect's structures were given the same moves beforehand. The valence-band top and the gap of 6.46 eV are HSE06's by our DFT code for the crystal's own cell, whose atoms were relaxed likewise, but on a k-mesh and with its symmetry kept. That widened the gap by 0.01 eV.", "At each structure's end our DFT code searched for a lower electronic state, with the net spin free. The atoms were held in that search, so it can miss a state that is lower only once they have moved. For the states that count it found none more than 0.03 eV lower.", "With r²SCAN, VASP also relaxed the states that are stable or nearly so in a larger supercell, of 252 atoms whose images lie 14.5 Å apart, and corrected them likewise. That changed their energies by −0.11 eV at +2, −0.06 eV at +1, −0.05 eV at 0, −0.05 eV at −1, +0.05 eV at −2, +0.11 eV at −3 and +0.24 eV at −4. HSE06 wasn't run in that cell, and its energies at those charges are given the same changes. A still larger cell might move a level by up to as much again, either way. Any other charge takes the change of the nearest one that was repeated.", "As the Fermi level rises through the gap, the defect's charge goes from +2 to +1, then 0, then −1, then −4. (+2/+1) lies 3.47 eV above the valence-band top and 2.99 eV below the conduction-band bottom. (+1/0) lies 4.36 eV above the valence-band top and 2.10 eV below the conduction-band bottom. (0/−1) lies 5.43 eV above the valence-band top and 1.02 eV below the conduction-band bottom. (−1/−4) lies 5.89 eV above the valence-band top and 0.56 eV below the conduction-band bottom. It takes more than one electron at once (negative U), and there the charge −2 lies 0.56 eV higher and −3 lies 0.09 eV higher.", "Counting from the valence-band top, the study from r²SCAN's energies, in HSE06's gap of 6.45 eV on r²SCAN's structure, has (+2/+1) at 3.43 eV; (+1/0) at 4.36 eV; (0/−1) at 5.48 eV; (−1/−3) at 5.76 eV; (−3/−4) at 5.91 eV.", "At a charge of +2, it has 4 O at 1.74 Å, where Si had 4 O at 1.62 Å. At a charge of +1, with one unpaired electron and 71% of the atoms' spin on one W, it has 4 O at 1.80 Å, where Si had 4 O at 1.62 Å. At a charge of 0, with two unpaired electrons and 70% of the atoms' spin on one W, it has 4 O at 1.84 to 1.87 Å, where Si had 4 O at 1.62 Å. At a charge of −1, with three unpaired electrons and 72% of the atoms' spin on one W, it has 4 O at 1.91 Å, where Si had 4 O at 1.62 Å. At a charge of −4, it has 4 O at 1.86 to 2.11 Å, where Si had 4 O at 1.62 Å, and lies 0.5 Å off the site, and one O atom has moved 1.4 Å off its site.", "The defect's own relaxation in HSE06 gained 0.03 eV at +2, 0.02 eV at +1, 0.01 eV at 0, 0.01 eV at −1, 0.02 eV at −2, 0.03 eV at −3 and 0.03 eV at −4.", "At a charge of +1 the defect can capture a hole from the valence-band top, which frees 3.47 eV. The atoms then move, by 2.2 amu^½ Å in mass-weighted distance, and give 1.33 eV to phonons, so the emission peaks at 2.13 eV. Of that relaxation, 0.38 eV is the correction for the cell's size, mostly for the ions' polarisation beyond it. The motion and its forces are only those within the cell. By the forces that set off that motion, the phonons' mean energy is 77 meV, and so the Huang–Rhys factor is 17. That makes the band 0.76 eV wide at half its height in the cold, and 0.79 eV at 300 K. The two states' parabolas cross 0.85 eV up, which is the classical barrier to capture without light. Any error in HSE06's gap passes into these energies. Stiff modes rule the phonons' mean energy, so the Huang–Rhys factor is a lower bound. This isn't the light of a transition within W's own d or f shells, which wasn't calculated. This hybrid's light, as it's calculated here, wasn't checked against measurement.", "Where W has a partly filled d or f shell, its levels are less sure, since its starting structures and spins come from semilocal functionals, and a hybrid too can misplace such a shell. The search stops at a charge of −4, though the defect may have room for more electrons. So a level may be missing where the Fermi level is high.", "In the study in r²SCAN, the last electron at a charge of −4 is bound hardly more deeply, if at all, than one that traps itself in the perfect crystal, which gains 0.57 eV with its self-interaction avoided. So it may belong or pass to the host, and that charge may not be stable. HSE06 often makes so wide a gap too narrow, by a few tenths of an eV or, in the widest, by over 2 eV, so levels may lie further from one edge or both than is given, and one just inside the true gap may be missed."], "on DD-RSH-CAM": ["Our DFT code then relaxed the perfect cell and nine of the defect's structures in DD-RSH-CAM, on the same lattice. The perfect cell's atoms moved by up to 0.01 Å, which gained 0.12 eV, and the defect's structures were given the same moves beforehand. The valence-band top and the gap of 8.00 eV are DD-RSH-CAM's by our DFT code for the crystal's own cell, whose atoms were relaxed likewise, but on a k-mesh and with its symmetry kept. That narrowed the gap by 0.01 eV. DD-RSH-CAM's share of exact exchange falls from 100% at short range to 26% at long range, which is the inverse of the crystal's electronic permittivity, and is half way between at 0.3 Å. Where a band edge is made of d levels whose shell isn't full, DD-RSH-CAM's gap can be far too wide: by 1 to 3 eV in the monoxides from MnO to NiO (Liu et al., 2020, J. Phys.: Condens. Matter 32, 015502). In our tests it is 0.7 eV too wide in TiO₂, whose shell is empty, and in LiCoO₂, whose cobalt has no moment, it is 6.5 eV where HSE06 gives 4.2.", "At each structure's end our DFT code searched for a lower electronic state, with the net spin free. The atoms were held in that search, so it can miss a state that is lower only once they have moved. For the states that count it found none more than 0.03 eV lower.", "With r²SCAN, VASP also relaxed the states that are stable or nearly so in a larger supercell, of 252 atoms whose images lie 14.5 Å apart, and corrected them likewise. That changed their energies by −0.11 eV at +2, −0.06 eV at +1, −0.05 eV at 0, −0.05 eV at −1, +0.05 eV at −2, +0.11 eV at −3 and +0.24 eV at −4. DD-RSH-CAM wasn't run in that cell, and its energies at those charges are given the same changes. A still larger cell might move a level by up to as much again, either way. Any other charge takes the change of the nearest one that was repeated.", "As the Fermi level rises through the gap, the defect's charge goes from +2 to +1, then 0, then −1, then −4. (+2/+1) lies 4.29 eV above the valence-band top and 3.71 eV below the conduction-band bottom. (+1/0) lies 5.13 eV above the valence-band top and 2.87 eV below the conduction-band bottom. (0/−1) lies 6.30 eV above the valence-band top and 1.69 eV below the conduction-band bottom. (−1/−4) lies 7.14 eV above the valence-band top and 0.86 eV below the conduction-band bottom. It takes more than one electron at once (negative U), and there the charge −2 lies 0.92 eV higher and −3 lies 0.16 eV higher.", "Counting from the valence-band top, the study from r²SCAN's energies, in HSE06's gap of 6.4 eV, has (+2/+1) at 3.43 eV; (+1/0) at 4.36 eV; (0/−1) at 5.48 eV; (−1/−3) at 5.76 eV; (−3/−4) at 5.91 eV. That puts (+2/+1) 3.02 eV, (+1/0) 2.08 eV, (0/−1) 0.97 eV, (−1/−3) 0.69 eV and (−3/−4) 0.54 eV below HSE06's conduction-band bottom.", "At a charge of +2, it has 4 O at 1.74 Å, where Si had 4 O at 1.62 Å. At a charge of +1, with one unpaired electron and 72% of the atoms' spin on one W, it has 4 O at 1.79 Å, where Si had 4 O at 1.62 Å. At a charge of 0, with two unpaired electrons and 73% of the atoms' spin on one W, it has 4 O at 1.84 to 1.87 Å, where Si had 4 O at 1.62 Å. At a charge of −1, with three unpaired electrons and 74% of the atoms' spin on one W, it has 4 O at 1.91 Å, where Si had 4 O at 1.62 Å. At a charge of −4, it has 4 O at 1.85 to 2.12 Å, where Si had 4 O at 1.62 Å, and lies 0.4 Å off the site, and one O atom has moved 1.4 Å off its site.", "The defect's own relaxation in DD-RSH-CAM gained 0.05 eV at +2, 0.03 eV at +1, 0.01 eV at 0, 0.03 eV at −1, 0.05 eV at −2, 0.08 eV at −3 and 0.13 eV at −4.", "At a charge of +1 the defect can capture a hole from the valence-band top, which frees 4.29 eV. The atoms then move, by 2.0 amu^½ Å in mass-weighted distance, and give 1.41 eV to phonons, so the emission peaks at 2.88 eV. Of that relaxation, 0.39 eV is the correction for the cell's size, mostly for the ions' polarisation beyond it. The motion and its forces are only those within the cell. By the forces that set off that motion, the phonons' mean energy is 83 meV, and so the Huang–Rhys factor is 17. That makes the band 0.81 eV wide at half its height in the cold, and 0.84 eV at 300 K. The two states' parabolas cross 1.5 eV up, which is the classical barrier to capture without light. Any error in DD-RSH-CAM's gap passes into these energies. Stiff modes rule the phonons' mean energy, so the Huang–Rhys factor is a lower bound. This isn't the light of a transition within W's own d or f shells, which wasn't calculated. This hybrid's light, as it's calculated here, wasn't checked against measurement.", "Where W has a partly filled d or f shell, its levels are less sure, since its starting structures and spins come from semilocal functionals, and a hybrid too can misplace such a shell. The search stops at a charge of −4, though the defect may have room for more electrons. So a level may be missing where the Fermi level is high.", "In the study in r²SCAN, the last electron at a charge of −4 is bound hardly more deeply, if at all, than one that traps itself in the perfect crystal, which gains 0.57 eV with its self-interaction avoided. So it may belong or pass to the host, and that charge may not be stable."]}, "run_times": ["HSE06 single point, with a search for lower states, in our DFT code, 2 runs (96 atoms): 203 to 385 s each on 8 vCPUs (AMD EPYC).", "HSE06 relaxation, with a search for lower states, in our DFT code, 10 runs (96 atoms): 219 to 11,707 s each on 8 vCPUs (AMD EPYC, Intel Xeon).", "HSE06 band edges of the host in our DFT code (12 atoms): 14 s on 16 vCPUs (AMD EPYC).", "HSE06 relaxation of the host's own cell in our DFT code (12 atoms): 37 s on 8 vCPUs (Intel Xeon).", "HSE06 band edges of the host in our DFT code (12 atoms): 145 s on 8 vCPUs (Intel Xeon).", "DD-RSH-CAM single point, with a search for lower states, in our DFT code, 2 runs (96 atoms): 280 to 680 s each on 8 vCPUs (AMD EPYC).", "DD-RSH-CAM relaxation, with a search for lower states, in our DFT code, 10 runs (96 atoms): 500 to 9,676 s each on 8 vCPUs (AMD EPYC, Intel Xeon).", "DD-RSH-CAM band edges of the host in our DFT code (12 atoms): 18 s on 16 vCPUs (AMD EPYC).", "DD-RSH-CAM relaxation of the host's own cell in our DFT code (12 atoms): 68 s on 8 vCPUs (AMD EPYC).", "DD-RSH-CAM band edges of the host in our DFT code (12 atoms): 216 s on 8 vCPUs (Intel Xeon).", "HSE06 single point of a reference in our DFT code, 2 runs (1 to 2 atoms): 11 to 19 s each on 8 vCPUs (AMD EPYC).", "r²SCAN single point, with a search for lower states, in our DFT code, 7 runs (96 atoms): 43 to 327 s each on 8 vCPUs (AMD EPYC, Intel Xeon).", "r²SCAN single point of a reference in our DFT code, 2 runs (1 to 2 atoms): 3 to 4 s each on 8 vCPUs (AMD EPYC).", "G₀W₀ of the host in our DFT code (12 atoms): 8 s on 16 vCPUs (AMD EPYC).", "G₀W₀ of a doped supercell in our DFT code, 2 runs (96 atoms): 95 to 96 s each on 16 vCPUs (AMD EPYC)."]}